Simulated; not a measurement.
{"material": "amorphous Si₆₈B₃₂ oxide", "family": "silicate glasses and oxynitrides", "design": {"base": "Si", "second": "B", "second_percent": 32, "third": null, "third_percent": 0, "fourth": null, "fourth_percent": 0, "nitrogen": 0}, "nominal_atomic_percent": {"B": 11.27, "O": 64.79, "Si": 23.94}, "method": "One cell of this glass, which learned potentials quenched from the melt and DFT then relaxed. One cell's values scatter about the glass's. Springs kept the hot anions from pairing. So fast a quench leaves more disorder than a real glass has, and the composition may really crystallise or unmix. VASP then calculated the cells in r²SCAN+rVV10 at one k-point, without spin. A cell counts as relaxed if no force is over 0.15 eV/Å. A learned potential proposes how the ions follow a strain or a field, and directions in which it slides are pinned. That can leave one cell's modulus a fifth too high. The moduli are Voigt's averages, an upper bound. Neighbours are counted within 1.32 times the cation's usual distance to its three nearest anions, and their means are over the cations. The mean bond length averages each kind of bond's median. The formation energy is from the elements' crystals and molecules, whose runs had their own cutoff and k-meshes, with no correction. The electrons' responses are plain r²SCAN's. The spectrum is of independent electrons on a finer mesh, with the empty bands raised by HSE06's shift. Tauc's line is fitted where α is 30,000 to 200,000 per cm, and no gap is given where it ends well below the cells' lowest transitions. The index is at 633 nm, from ε∞ in a finite field, with that spectrum's dispersion.", "check_against_measurements": {"summary": "Against measurements on dense films and bulk glasses of oxides and oxynitrides, this method's mean error, and its root-mean-square error in a change, were: density 1% low and 5% (45 cases); Young's modulus 18% low and 21% (29 cases); index 1% high and 3% (34 cases); dielectric constant κ 3% low and 37% (76 cases); Tauc gap 13% low and 23% (31 cases, and 1 with no value). Over amorphous materials of all sorts, they were 1% high and 2% for 50 bond lengths, and 1% high and 13% for 53 coordination numbers. No formation energy or thermal conductivity was compared.", "properties": {"density": {"bar": "met", "least_change_taken_as_resolved": "12%"}, "Young's modulus": {"bar": "missed, with an error in a change of 21% (23% among films), against a bar of 11% and 64% for predicting no change", "least_change_taken_as_resolved": "26%"}, "refractive index": {"bar": "missed, with an error in a change of 4.1% among films, against a bar of 3.5% and 19% for predicting no change", "least_change_taken_as_resolved": "7%"}, "dielectric constant κ": {"bar": "missed, with an error in a change of 37% (45% among films), against a bar of 15% and 90% for predicting no change", "least_change_taken_as_resolved": "45%"}, "Tauc gap": {"bar": "missed, with an error in a change of 23%, against a bar of 9% and 39% for predicting no change", "least_change_taken_as_resolved": "26%"}, "mean bond length": {"bar": "missed, with an error in a change of 2.7% among films, against a bar of 2% and 22% for predicting no change", "least_change_taken_as_resolved": "4%"}, "mean coordination number": {"bar": "missed, with an error in a change of 13% (15% among films), against a bar of 10% and 69% for predicting no change", "least_change_taken_as_resolved": "17%"}}}, "atoms_in_the_cell": {"B": 12, "O": 66, "Si": 24}, "density_g_per_cm3": 2.199, "youngs_modulus_gpa": 54.754, "mean_coordination": 3.667, "mean_bond_length_angstrom": 1.55, "formation_energy_ev_per_atom": -2.835, "static_dielectric_constant": 3.814, "refractive_index": 1.478, "tauc_gap_ev": 8.144, "bulk_modulus_gpa": 29.323, "shear_modulus_gpa": 23.029, "electronic_dielectric_constant": 2.161, "hse06_gap_between_levels_at_gamma_ev": 6.74, "failures": [], "structure_from_the_learned_potential": {"cubic_cell_side_angstrom": 11.183, "positions_angstrom": {"B": [[6.548, 7.659, 4.645], [8.054, 4.223, 9.302], [11.171, 2.63, 2.572], [4.244, 8.722, 7.559], [2.852, 9.511, 2.447], [2.349, 11.154, 4.028], [7.315, 2.88, 11.172], [3.015, 6.841, 2.757], [9.594, 7.505, 6.666], [0.669, 1.975, 9.711], [5.059, 3.198, 9.94], [5.34, 6.394, 0.218]], "O": [[1.343, 2.531, 2.516], [10.832, 10.696, 0.286], [3.793, 2.807, 10.172], [5.903, 6.218, 7.52], [0.843, 3.117, 8.957], [2.618, 9.857, 3.82], [3.548, 9.276, 8.583], [7.446, 6.83, 4.04], [9.675, 8.552, 5.792], [0.74, 4.503, 6.571], [9.619, 3.699, 5.777], [5.735, 0.704, 1.964], [8.294, 3.359, 10.338], [2.865, 3.159, 7.237], [11.094, 8.289, 1.325], [1.543, 1.676, 10.748], [10.015, 6.27, 6.3], [9.791, 7.355, 10.447], [7.218, 4.66, 5.587], [5.861, 4.774, 3.308], [9.778, 6.164, 1.7], [6.832, 2.054, 3.823], [8.363, 3.941, 8.015], [5.296, 4.099, 8.935], [0.652, 1.853, 6.712], [7.483, 2.166, 6.335], [6.039, 2.663, 10.723], [4.184, 9.669, 2.0], [10.629, 10.773, 6.736], [3.071, 0.646, 8.955], [6.065, 7.339, 0.852], [2.008, 10.655, 6.967], [3.412, 5.662, 3.023], [10.374, 1.735, 3.219], [10.686, 10.335, 2.819], [1.228, 0.362, 4.725], [5.364, 7.092, 5.042], [2.582, 7.94, 2.431], [4.849, 5.282, 0.88], [3.922, 0.389, 0.191], [5.099, 6.493, 10.054], [7.915, 10.208, 6.847], [7.47, 8.418, 9.902], [7.573, 2.569, 1.286], [6.163, 9.934, 0.365], [9.116, 11.036, 4.718], [10.9, 5.232, 4.07], [4.029, 5.105, 5.989], [6.804, 8.969, 4.856], [10.61, 3.72, 1.964], [9.058, 7.641, 7.917], [7.424, 5.417, 9.591], [2.712, 3.32, 4.625], [3.914, 3.222, 2.312], [8.321, 0.363, 2.354], [8.47, 4.578, 3.262], [3.174, 0.945, 3.487], [10.875, 1.067, 9.379], [5.92, 0.183, 5.535], [3.758, 7.552, 7.042], [1.868, 10.057, 1.565], [5.402, 9.305, 7.106], [8.379, 8.429, 1.166], [4.988, 2.62, 5.69], [9.686, 9.791, 9.314], [1.142, 10.023, 9.396]], "Si": [[9.33, 10.133, 6.034], [6.289, 1.737, 5.321], [9.742, 7.548, 0.883], [9.012, 8.309, 9.373], [2.43, 10.422, 8.505], [7.009, 8.57, 0.277], [9.654, 0.285, 3.263], [3.686, 3.536, 5.905], [4.593, 4.674, 2.354], [8.161, 3.624, 6.448], [10.654, 4.945, 5.662], [0.817, 0.321, 6.278], [9.952, 4.961, 2.746], [2.767, 2.487, 3.241], [6.48, 9.968, 6.111], [0.29, 9.848, 1.501], [4.963, 10.751, 1.127], [5.925, 5.594, 8.993], [4.757, 6.46, 6.392], [10.915, 10.685, 9.866], [1.249, 3.181, 7.383], [7.235, 5.204, 4.052], [7.102, 1.423, 2.348], [3.11, 1.369, 10.401]]}}, "structure_relaxed_by_dft": {"cubic_cell_side_angstrom": 11.198, "positions_angstrom": {"B": [[6.556, 7.662, 4.645], [8.069, 4.232, 9.315], [11.182, 2.632, 2.567], [4.257, 8.74, 7.565], [2.86, 9.522, 2.45], [2.347, 11.17, 4.033], [7.333, 2.901, 0.008], [3.034, 6.845, 2.782], [9.604, 7.509, 6.679], [0.669, 1.979, 9.726], [5.064, 3.223, 9.966], [5.347, 6.41, 0.211]], "O": [[1.341, 2.539, 2.522], [10.856, 10.701, 0.281], [3.798, 2.815, 10.184], [5.919, 6.232, 7.527], [0.84, 3.118, 8.964], [2.607, 9.871, 3.82], [3.557, 9.301, 8.586], [7.449, 6.826, 4.038], [9.686, 8.562, 5.81], [0.737, 4.506, 6.577], [9.63, 3.7, 5.784], [5.75, 0.71, 1.974], [8.304, 3.363, 10.352], [2.862, 3.145, 7.238], [11.1, 8.294, 1.326], [1.543, 1.684, 10.767], [10.022, 6.272, 6.307], [9.789, 7.361, 10.464], [7.229, 4.663, 5.595], [5.874, 4.759, 3.306], [9.767, 6.171, 1.705], [6.856, 2.058, 3.834], [8.373, 3.953, 8.025], [5.305, 4.11, 8.943], [0.641, 1.855, 6.724], [7.485, 2.17, 6.352], [6.036, 2.736, 10.79], [4.194, 9.692, 2.009], [10.653, 10.78, 6.749], [3.073, 0.648, 8.985], [6.071, 7.362, 0.842], [2.025, 10.696, 6.976], [3.439, 5.67, 3.048], [10.385, 1.734, 3.214], [10.708, 10.349, 2.813], [1.227, 0.369, 4.733], [5.372, 7.091, 5.05], [2.612, 7.945, 2.448], [4.858, 5.304, 0.888], [3.928, 0.407, 0.208], [5.108, 6.502, 10.062], [7.929, 10.222, 6.847], [7.475, 8.436, 9.913], [7.604, 2.565, 1.298], [6.166, 9.959, 0.365], [9.15, 11.05, 4.725], [10.91, 5.229, 4.073], [4.035, 5.106, 6.009], [6.811, 8.974, 4.862], [10.619, 3.726, 1.961], [9.064, 7.643, 7.931], [7.435, 5.428, 9.606], [2.717, 3.325, 4.627], [3.91, 3.23, 2.308], [8.331, 0.347, 2.364], [8.482, 4.57, 3.267], [3.172, 0.949, 3.488], [10.893, 1.063, 9.394], [5.937, 0.182, 5.531], [3.77, 7.565, 7.051], [1.873, 10.048, 1.557], [5.416, 9.322, 7.112], [8.387, 8.45, 1.162], [4.993, 2.622, 5.682], [9.704, 9.794, 9.323], [1.144, 10.038, 9.393]], "Si": [[9.349, 10.147, 6.043], [6.299, 1.74, 5.326], [9.743, 7.554, 0.888], [9.016, 8.316, 9.384], [2.439, 10.445, 8.514], [7.013, 8.595, 0.276], [9.674, 0.28, 3.263], [3.689, 3.536, 5.911], [4.603, 4.678, 2.353], [8.172, 3.626, 6.461], [10.663, 4.949, 5.669], [0.818, 0.324, 6.286], [9.958, 4.964, 2.747], [2.767, 2.494, 3.24], [6.491, 9.982, 6.113], [0.292, 9.851, 1.498], [4.972, 10.778, 1.136], [5.937, 5.606, 9.001], [4.766, 6.465, 6.403], [10.931, 10.694, 9.874], [1.244, 3.184, 7.39], [7.244, 5.197, 4.055], [7.123, 1.422, 2.358], [3.112, 1.38, 10.427]]}}, "run_times": ["melt and quench on the learned potential PET-MAD-S 1.6, 6 runs (97 to 102 atoms): 2,838 to 7,536 s each on 4 vCPUs (AMD EPYC, Intel Xeon).", "r²SCAN+rVV10 relaxation in VASP, 6 runs (97 to 102 atoms): 224 to 1,117 s each on 16 vCPUs (AMD EPYC, Intel Xeon).", "r²SCAN response to a field in VASP, 4 runs (97 to 102 atoms): 716 to 1,279 s each on 16 vCPUs (AMD EPYC, Intel Xeon).", "r²SCAN+rVV10 force constants in VASP, 4 runs (97 to 102 atoms): 377 to 779 s each on 16 vCPUs (AMD EPYC, Intel Xeon).", "r²SCAN+rVV10 elastic constants in VASP, 6 runs (97 to 102 atoms): 709 to 1,104 s each on 16 vCPUs (AMD EPYC, Intel Xeon).", "HSE06 levels in VASP, 4 runs (97 to 102 atoms): 144 to 156 s each on 16 vCPUs (AMD EPYC, Intel Xeon).", "r²SCAN optical spectrum in VASP, 4 runs (97 to 102 atoms): 311 to 654 s each on 16 vCPUs (AMD EPYC, Intel Xeon).", "r²SCAN response to a field in VASP (again, by damped steps, as the Born charges had missed their sum rule) (102 atoms): 1,024 s on 16 vCPUs (Intel Xeon)."]}